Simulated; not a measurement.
{"formula": "Mo3SnN", "space_group": "Pm-3m", "property": "Mössbauer parameters", "of": {"nucleus": "119Sn"}, "method": {"name": "r²SCAN", "program": "dft", "known_error": "In our tests its isomer shifts missed 27 measured ones by 0.12 mm/s on average, and its splittings were typically a quarter off, and too large for tin(II)."}, "notes": ["The parameters are for atoms at rest. Velocities are for the γ ray of 23.87 keV.", "The isomer shift is against CaSnO₃ or SnO₂, from the density at the nucleus by a straight line that is fitted to the measured shifts of 27 sites. How well it ranks similar crystals hasn't been tested.", "The values leave out spin–orbit coupling."], "values": {"sites": {"Sn": {"isomer_shift_mm_per_s": 1.24, "quadrupole_splitting_mm_per_s": 0}}}, "structure": {"cell": {"a": 4.164}, "sites": [["Mo", "3c", 0, 0.5, 0.5], ["Sn", "1a", 0, 0, 0], ["N", "1b", 0.5, 0.5, 0.5]], "relaxed_in": "r²SCAN", "starting_structure": "a calculated one from the Open Quantum Materials Database"}, "ground_state": {"method": "r²SCAN", "program": "dft", "energy_above_hull_meV_per_atom": 131, "magnetic_order": "none"}, "notes_on_the_results": {"notes": ["By Löwdin's projections, Sn's valence shell holds 1.19 s and 2.89 p electrons. These counts move charge from anions to cations, so they compare only between sites with like neighbours, and to about 0.03 electron. In a few test crystals an s electron was worth about +3.6 mm/s of shift, and a p electron −0.4."]}, "run_times": {"this_property": ["r²SCAN single point with electric field gradients, 2 runs (5 atoms): 4 s (2,916 k-points) and 7 s (5,488 k-points) on 4 vCPUs (AMD EPYC).", "r²SCAN single point (5 atoms, 1,372 k-points): 4 s on 4 vCPUs (AMD EPYC).", "Together these used 60 vCPU-seconds."]}}